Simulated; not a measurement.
{"formula": "Ag3VO4", "space_group": "C2/c", "property": "relaxed structure and ground state", "method": {"name": "RPBE", "program": "dft", "in_general": "The crystal is relaxed with density functional theory in a plane-wave PAW code, using RPBE, a GGA functional, with spin. DFT starts from a learned potential's guess (PET-MAD or PET-OMat) where that lies near the starting structure, and from the starting structure too where the guess goes far. A few collinear magnetic orders are tried wherever a moment survives, and the relaxation keeps the starting symmetry unless such an order lowers it. All this is at 0 K, for perfectly ordered crystals, without zero-point energy, spin–orbit coupling, a Hubbard U or long-range dispersion forces."}, "values": {"volume_Å3_per_atom": 17.89, "density_g_per_cm3": 5.09, "formation_energy_eV_per_atom": -1.063, "band_gap_eV": 1.52, "least_direct_gap_eV": 1.67, "magnetic_order": "none"}, "structure": {"cell": {"a": 11.642, "b": 5.399, "c": 10.516, "beta": 119.97}, "sites": [["Ag", "4a", 0, 0, 0], ["Ag", "8f", 0.2518, 0.4592, 0.1005], ["V", "4e", 0, 0.5889, 0.25], ["O", "8f", 0.1008, 0.3997, 0.3937], ["O", "8f", 0.0978, 0.2218, 0.7013]], "relaxed_in": "RPBE", "starting_structure": "a measured one from the Crystallography Open Database", "before_relaxation": {"space_group": "C2/c", "cell": {"a": 10.177, "b": 4.979, "c": 10.215, "beta": 115.69}, "sites": [["Ag", "4a", 0, 0, 0], ["Ag", "8f", 0.2398, 0.4592, 0.0977], ["V", "4e", 0, 0.5362, 0.25], ["O", "8f", 0.0936, 0.3343, 0.3973], ["O", "8f", 0.1185, 0.2639, 0.7107]]}}, "measured": ["Measured at 100 K: a = 10.177 Å, b = 4.979 Å, c = 10.215 Å and β = 115.69° (Cloet et al., Chemistry of Materials, 2012; COD 4001677). The relaxed volume is 22.8% larger. In the measured cell, the relaxed fractional coordinates put the farthest atom 0.34 Å from its measured place. One Ag atom's nearest neighbours in the measured crystal include O at 2.38 Å, and in the relaxed one those two lie 2.93 Å apart, while another O has come from 2.36 to 2.19 Å."], "notes_on_the_results": {"notes": ["Relaxed Ag₃VO₄: space group C2/c, 16 atoms in the primitive cell, 17.89 Å³ per atom, 5.09 g/cm³", "Neighbours: Ag1 has 4 O (2 at 2.19 and 2 at 2.93 Å, the nearest two 180° apart) [AgO₄, flat, with angles of 81, 99 and 180°]. Ag2 has 4 O (2 at 2.14 to 2.17 and 2 at 2.92 to 3.03 Å, the nearest two 174° apart) and 1 Ag at 3.08 Å [AgO₄, with angles of 80 to 174°; 1 more O at 3.46 Å]. V has 4 O (2 at 1.71 and 2 at 1.79 Å) [VO₄ tetrahedron]. O1 has 1 V at 1.71 Å and 3 Ag (1 at 2.14, 1 at 2.92 and 1 at 2.93 Å). O2 has 1 V at 1.79 Å and 2 Ag at 2.17 and 2.19 Å. The shortest Ag–V distance is 3.21 Å.", "Formation energy: −1.063 eV per atom, from fcc Ag (space group Fm-3m), bcc V (space group Im-3m) and O₂ molecules.", "Magnetism: no moments survive from a start with parallel spins.", "Band gap (RPBE): 1.52 eV, indirect, from a point near k = (0, 0.53, 0) to Γ. The least direct gap is 1.67 eV, at Γ. Here k is in the reciprocal axes of the conventional cell."]}, "run_times": {"this_calculation": ["RPBE single point, 2 runs (16 atoms): 20 s (50 k-points, spin-polarised) and 26 s (144 k-points) on 4 vCPUs (Intel Xeon).", "RPBE relaxation, 2 runs (16 atoms): 8 s (30 k-points, 2 steps) and 31 s (50 k-points, 10 steps) on 4 vCPUs (Intel Xeon).", "RPBE single point with band energies (16 atoms, 30 k-points, bands at 87 k-points): 6 s on 16 vCPUs (AMD EPYC).", "RPBE single point with band energies, 2 runs (16 atoms, 30 k-points): 21 s (bands at 14 k-points) and 24 s (bands at 15 k-points) on 4 vCPUs (Intel Xeon).", "Together these used 10 vCPU-minutes."]}}